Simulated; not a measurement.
{"formula": "Ca3Co2Ga9", "space_group": "Immm", "property": "orbital make-up of the electronic states", "method": {"name": "r²SCAN, with Löwdin's projections of the states", "program": "our DFT code", "known_error": "In our tests on 61 crystals, our DFT code and VASP agreed within 0.05 eV on a centre and 1 point on a share nine times in ten, but another choice of orbitals often changes a share by 10 to 60% of itself, and typically moves a centre by 0.1 eV, or by 0.3 for an early metal's d and 0.7 for a metal's p."}, "notes": ["Our DFT code projects the states on free atoms' orbitals, made orthogonal by Löwdin's method, and our own script averages over energy, so counts and shares are approximate.", "A shell's centre is the mean energy of the middle 80% of its filled states, over all its element's atoms, and its marks are the means around their 10% and 90% points. Its count includes its share of the bonds, so a formally empty shell has one too.", "Energies are from the Fermi level, and states are counted down to −12 eV, or −17 for Ga 4s and Ga 4p. A shell may have gaps between its marks, so its centre is a mean and needn't be a level. Weight in a distant band can pull a mark far out, and the centre too.", "Densities of states are of both spins, and are converged to about 5%, except beside narrow peaks and in dips. Those at the Fermi level are averaged over about 0.1 eV, so beside a steep edge they take in its tail.", "The rest of the states lies in shells that aren't named, such as most elements' outer s, or in no orbital, as between the atoms. Most metals' empty p shells aren't projected on, so their neighbours' counts and shares take in part of that weight.", "The empty d shell of Ca is projected on for the shares, and not for the counts.", "The d shell of Ca is wide enough to take in part of the neighbours' states, so its weight at the Fermi level can be too high.", "The remaining notes are on the crystal's structure and ground state.", "r²SCAN puts the magnetic metals Cr, Fe and Co too low in energy beside many of their compounds, so one that has been made can seem unstable, most of all where that element is among its competing phases.", "r²SCAN can give a metal moments that are too large, or that the real one lacks, and can choose the wrong order."], "structure": {"cell": {"a": 4.197, "b": 9.551, "c": 12.403}, "sites": [["Ca", "2a", 0, 0, 0], ["Ca", "4i", 0, 0, 0.3029], ["Co", "4h", 0, 0.188, 0.5], ["Ga", "2d", 0.5, 0, 0.5], ["Ga", "8l", 0, 0.2839, 0.1299], ["Ga", "8l", 0, 0.36, 0.345]], "relaxed_in": "r²SCAN", "starting_structure": "a calculated one from the Alexandria database"}, "values": {"filled_shells": {"Co 3d": {"electrons_per_atom": 7.9, "centre_eV": -1.98, "lower_mark_eV": -3.4, "upper_mark_eV": -0.6}, "Ga 4s": {"electrons_per_atom": 1.1, "centre_eV": -6.76, "lower_mark_eV": -9.7, "upper_mark_eV": -2.4}, "Ga 4p": {"electrons_per_atom": 2.4, "centre_eV": -3.23, "lower_mark_eV": -7.8, "upper_mark_eV": -0.7}}, "states_at_the_fermi_level_per_eV_per_atom": 0.34, "mean_states_per_eV_per_atom_in_ranges_from_the_fermi_level": {"−1.5 to 0 eV": 0.6, "−0.3 to 0 eV": 0.4, "0 to 0.3 eV": 0.35, "0 to 1.5 eV": 0.34}, "shares_at_the_fermi_level_percent": {"Co 3d": 45, "Ga 4p": 34, "Ca 3d": 14, "Ga 4s": 4, "the rest": 4}, "states_at_the_fermi_level_per_eV_per_atom_of_its_element": {"Ca 3d": 0.22, "Co 3d": 1.05, "Ga 4s": 0.021, "Ga 4p": 0.18}}, "ground_state": {"method": "r²SCAN", "program": "our DFT code", "energy_above_hull_meV_per_atom": 66, "magnetic_order": "antiferromagnetic"}, "notes_on_the_results": {"notes": ["Within 1.5 eV of the Fermi level the density of states, per eV and atom and averaged over about 0.1 eV, is highest (0.80) at −1.15 eV. Within 1.5 eV of the Fermi level it is lowest (0.27) at +1.15 eV."]}, "run_times": {"this_property": ["Our DFT code, r²SCAN single point with density of states, 4 runs (28 atoms, 672-point k-mesh for the density of states, spin-polarised): from 6.9 min to 12 min (both of those: 108 k-points) on 16 vCPUs, summing to 39 min.", "Of these, the runs added for the analysis of the shells (methods run: r²SCAN) used 6.2 vCPU-hours.", "Of these, the runs added for the analysis of the Fermi level (methods run: r²SCAN) used 4.1 vCPU-hours.", "A calculation may also rest on runs that weren't added for it."]}}